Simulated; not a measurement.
{"formula": "TiTa2Si2", "space_group": "P4/mbm", "property": "plasma frequency and Fermi velocity", "method": {"name": "r²SCAN", "program": "The DFT code and BoltzTraP2 26.3.1", "known_error": "In our tests on 28 metals, its plasma frequencies missed the measured ones by 13% in the median and were mostly too high, most of all in the magnets Fe and FeSn, at 1.7 and 2.6 times the measured."}, "notes": ["BoltzTraP2 interpolated the bands from 2178 irreducible k-points. The sums over the Fermi surface are at 300 K, without spin–orbit coupling. The plasma frequency is Drude's, unscreened. All electrons are taken to have one mean free path λ, which isn't calculated. Correlations that make electrons heavier are left out."], "structure": {"cell": {"a": 6.625, "c": 3.496}, "sites": [["Ti", "2a", 0, 0, 0], ["Ta", "4h", 0.1721, 0.6721, 0.5], ["Si", "4g", 0.3725, 0.8725, 0]], "relaxed_in": "r²SCAN", "starting_structure": "a calculated one from the Open Quantum Materials Database"}, "values": {"plasma_frequency_eV": 2.62, "rms_fermi_velocity_1e5_m_per_s": 4.12, "resistivity_times_mean_free_path_1e-16_ohm_m2": 31.4, "lowest_plasma_frequency_eV": 2.42, "highest_plasma_frequency_eV": 2.99, "resistivity_times_mean_free_path_along_best_axis_1e-16_ohm_m2": 24.3, "resistivity_times_mean_free_path_along_worst_axis_1e-16_ohm_m2": 36.8}, "ground_state": {"method": "r²SCAN", "program": "dft", "energy_above_hull_meV_per_atom": 5, "magnetic_order": "none"}, "notes_on_the_results": {"notes": ["The plasma frequency is 2.42 eV in the ab plane and 2.99 along c, with a root mean square of 2.62. On their own k-mesh, these sums have 0.24 states per eV and atom at the Fermi level.", "The resistivity times λ is 36.8 × 10⁻¹⁶ Ω m² in the ab plane and 24.3 along c, with a harmonic mean of 31.4."]}, "run_times": {"this_property": ["r²SCAN single point with band energies (10 atoms, 300 k-points, bands at 60 k-points): 18 s on 4 vCPUs (AMD EPYC).", "r²SCAN single point with band energies, 9 runs (10 atoms, 300 k-points): from 8 s (bands at 320 k-points) to 24 s (bands at 1,089 k-points) on 16 vCPUs (AMD EPYC), summing to 2.1 min.", "BoltzTraP2, band interpolation and Boltzmann transport, 5 runs (10 atoms, 7 bands): from 4 s (60 irreducible k-points) to 53 s (2,178 irreducible k-points) on 4 vCPUs (AMD EPYC), summing to 78 s.", "Together these used 40 vCPU-minutes."]}}